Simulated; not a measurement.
{"formula": "Sr2Pd4CuSb3", "space_group": "P-4m2", "property": "vacancy", "of": {"defect": "Cu vacancy", "charge": 0}, "method": {"name": "r²SCAN supercell, relaxed in a fixed cell", "program": "dft", "known_error": "In 25 pure metals the vacancy's energy was 0.3 eV from the measured one on average and up to 1.1 eV off; no alloy or metallic compound was checked, and of magnetic compounds only two oxides, whose O vacancies were 0.3 and 0.9 eV too high."}, "notes": ["It is in a supercell of 50 atoms that repeats every 10.3 Å.", "The values leave out spin–orbit coupling."], "caution": "Some of these results are doubtful; see the notes after them.", "structure": {"cell": {"a": 4.587, "c": 10.512}, "sites": [["Sr", "2g", 0, 0.5, 0.254], ["Pd", "1a", 0, 0, 0], ["Pd", "1b", 0.5, 0.5, 0], ["Pd", "2g", 0, 0.5, 0.6178], ["Cu", "1c", 0.5, 0.5, 0.5], ["Sb", "1d", 0, 0, 0.5], ["Sb", "2g", 0, 0.5, 0.8676]], "relaxed_in": "r²SCAN", "starting_structure": "a calculated one from the Alexandria database"}, "values": {"formation_energy_with_its_atom_put_in_its_element_eV": 0.13, "the_same_with_no_atom_moved_eV": 0.17, "element_as": "fcc Cu (space group Fm-3m)", "change_of_net_moment_muB": 0.0}, "ground_state": {"method": "r²SCAN", "program": "dft", "energy_above_hull_meV_per_atom": 14, "magnetic_order": "none"}, "notes_on_the_results": {"notes": ["Relaxing moves the nearest atoms: 4 Pd by 0.07 Å outwards.", "A learned potential (PET-OMat) gave DFT its first guess, and found no other low minimum by pushing the atoms around this vacancy.", "The crystal lies above a mixture that has elemental Cu, so Cu's chemical potential in it may be above the element's, which would raise the energy by as much."]}, "run_times": {"this_property": ["The learned potential PET-OMat, relaxations of a supercell with a vacancy (49 atoms, 1 defect position): 28 s on 16 vCPUs (Intel Xeon).", "r²SCAN relaxation in a fixed cell, 2 runs (18 k-points, 4 steps): 60 s (50 atoms) and 92 s (49 atoms) on 16 vCPUs.", "r²SCAN single point, 4 runs (49 atoms): from 66 s (18 k-points, spin-polarised) to 3.2 min (144 k-points) on 16 vCPUs, summing to 6.9 min.", "r²SCAN single point, 2 runs (10 atoms): 46 s (90 k-points) and 5.0 min (720 k-points) on 4 vCPUs (Intel Xeon).", "Together these used 3.0 vCPU-hours.", "Its runs, timed or not, include those on the perfect crystal, but not any shared ones behind its element's energy."]}}